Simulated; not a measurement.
{"formula": "Hf2NbNi", "space_group": "P4/mmm", "property": "relaxed structure and formation energy", "method": {"name": "r²SCAN", "program": "dft", "known_error": "On alloys and other crystals with few anions or none in our tests, it missed measured formation enthalpies by 0.05 eV per atom and volumes by 1.5% on average. Its competing phases and elements may have used any of our builds. Put on one zero, their energies agreed within 0.13 meV per atom in nine of ten, but about one magnetic run in fifty ended in another state."}, "notes": ["A learned potential took the relaxation's first steps, and DFT finished it. No distortion of lower symmetry was looked for, except any that an order of spins or orbitals brings, so the crystal may be unstable against one.", "The values with spin–orbit coupling rest on a further run, with no atom moved. All the others leave it out.", "The hull is built from a list of measured and predicted phases of these elements, in the same method. Most of those were relaxed by a learned potential and then loosely by DFT, which in a few left the potential's cell as it was.", "In our tests the cohesive energies of 22 transition metals missed by 0.4 eV per atom on average, and a compound carries its elements' errors in proportion.", "The states at the Fermi level are averaged over about 0.1 eV.", "The formation energy is relative to hcp Hf, bcc Nb and ferromagnetic fcc Ni.", "Our list of phases has no other structure of this formula, so none was compared."], "structure": {"cell": {"a": 3.16, "c": 7.182}, "sites": [["Hf", "2g", 0, 0, 0.2754], ["Nb", "1c", 0.5, 0.5, 0], ["Ni", "1d", 0.5, 0.5, 0.5]], "relaxed_in": "r²SCAN", "before_relaxation": {"source": "a calculated one from the Alexandria database", "space_group": "P4/mmm", "cell": {"a": 3.241, "c": 6.893}, "sites": [["Hf", "2g", 0, 0, 0.2689], ["Nb", "1c", 0.5, 0.5, 0], ["Ni", "1d", 0.5, 0.5, 0.5]]}}, "values": {"formation_energy_eV_per_atom": -0.153, "energy_above_hull_meV_per_atom": 97, "cohesive_energy_eV_per_atom": 6.11, "band_gap_eV": 0.0, "states_at_fermi_level_per_eV_per_atom": 0.9, "unenhanced_sommerfeld_coefficient_mJ_per_K2_per_mol_of_atoms": 2.13, "density_g_per_cm3": 11.78, "volume_Å3_per_atom": 17.93, "magnetic_order": "none", "formation_energy_with_spin_orbit_eV_per_atom": -0.159, "band_gap_with_spin_orbit_eV": 0.0, "states_at_fermi_level_with_spin_orbit_per_eV_per_atom": 0.93, "dimensions_of_bonding": 3, "is_polar": false, "nearest_neighbours_Å": {"Hf–Ni": 2.76, "Hf–Nb": 2.98}, "neighbours": {"Hf": "4 Ni at 2.76 Å, 4 Nb at 2.98 Å and 5 Hf (4 at 3.16 and 1 at 3.23 Å)", "Nb": "8 Hf at 2.98 Å and 4 Nb at 3.16 Å", "Ni": "8 Hf at 2.76 Å and 4 Ni at 3.16 Å"}, "shortest_distances_of_other_pairs_Å": {"Nb–Ni": 3.59}, "lowest_mixture_of_other_formulas": [{"formula": "HfNi", "space_group": "Cmcm", "share_of_atoms": 0.5, "formation_energy_eV_per_atom": -0.5, "structure_is_from": "the Materials Project"}, {"formula": "Hf", "share_of_atoms": 0.25}, {"formula": "Nb", "share_of_atoms": 0.25}], "energy_above_that_mixture_meV_per_atom": 97}, "notes_on_the_results": {"notes": ["No lower state came from starting with parallel or opposed spins."]}, "run_times": {"relaxation_and_ground_state": ["The learned potential PET-OMat, first guess at the structure, which DFT may not use (4 atoms): 8 s on 4 vCPUs (Intel Xeon).", "r²SCAN single point, 17 runs: from 4 s (4 atoms, 486 k-points, light settings) to 14 s (8 atoms, 216 k-points, spin-polarised, light settings) on 4 vCPUs (AMD EPYC), summing to 2.5 min.", "r²SCAN relaxation (4 atoms, 512 k-points, 6 steps): 14 s on 4 vCPUs (AMD EPYC).", "r²SCAN relaxation (4 atoms, 2,904 k-points, 7 steps): 13 s on 16 vCPUs (AMD EPYC).", "r²SCAN single point with band energies (4 atoms, 600 k-points, bands at 270 k-points): 11 s on 4 vCPUs (AMD EPYC).", "r²SCAN single point with density of states (4 atoms, 2,000 k-points): 18 s on 4 vCPUs (AMD EPYC).", "r²SCAN+SOC single point with density of states (4 atoms, 2,000 k-points): 21 s on 16 vCPUs (Intel Xeon).", "Together these used 22 vCPU-minutes."]}}